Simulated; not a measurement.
{"pair": "H–Ar", "atomic_numbers": [1, 18], "series": ["Short-range repulsion between H and another atom", "Short-range repulsion between Ar and another atom"], "about": "The energy of two neutral atoms as they're pushed together, over that of the separate atoms in the same method. It sets how an ion scatters and slows in plasma etching, sputtering and implantation. Each value is that of the lowest electronic state found with the nuclei at rest. A real collision can be too fast to stay in that state, and can eject electrons, and in a solid the neighbours change the last few eV.", "method": "All-electron calculations in PySCF, spin-unrestricted, with scalar relativity (spin-free X2C), Gaussian nuclei, density fitting and no spin–orbit coupling. The basis is Dyall's uncontracted all-electron triple-zeta one, to which we added even-tempered diffuse functions, and d and f functions in its gaps. It has no counterpoise correction. Of the functionals, r²SCAN is the main one, and only ωB97M-V has a term for dispersion.", "search": "At each distance r²SCAN searched the spins and the numbers of filled σ, π, δ and φ orbitals, in the like double-zeta basis, with real orbitals and the symmetry C2v. It moved one electron at a time, tried the neighbouring distances' configurations and orbitals, and tried opposite spins on the two atoms. The other methods ranked up to twelve of its configurations within 2 eV of its lowest, in that basis. Its own lowest few and each of theirs were then run in the triple-zeta basis, where each method gives its lowest. They all start from r²SCAN's orbitals, so they can miss a state that it puts higher or lacks, as where Hartree–Fock would part the two spins further, or slide into another of the same symmetry. No solution's stability was tested, so one may be a saddle point, and too high. For each free atom, up to eight within 2 eV were run in every method. A d-block atom was also run from every high-spin filling of its s and d orbitals, and of their hybrids. Under about 100 eV, Hartree–Fock then made a like search of its own for the pair, and gives the lower of its two results. MP2 and CCSD(T) weren't run on that search's states.", "correlated_methods": "CCSD(T) is unrestricted MP2 in the triple-zeta basis, plus the difference between CCSD(T) and MP2 in the double-zeta one, without its highest empty orbitals. For the pair it's the lowest over the configurations that are lowest in r²SCAN, ωB97M-V or MP2. A run with an amplitude over 0.6 has broken down, and isn't counted, for the pair or for an atom. CCSD(T) also needs the same Hartree–Fock determinant in both bases. So under 100 eV it isn't given where a jump in the difference between their MP2 correlation energies suggests otherwise, as at about 0.2% of points. MP2 and CCSD(T) correlate all 19 electrons.", "formulas": "ZBL, Kr–C and Molière aren't calculations of this pair. They're the general screened Coulomb formulas that simulators of sputtering and implantation use, with the last two on Firsov's screening length, as in SDTrimSP's manual (Mutzke et al., report IPP 2019-02).", "numerical_checks": "A sample of 89 pairs was searched again, about twice as widely. Atoms with open d shells are the hardest to search, and there is one such atom in 39 of those pairs, and two in 14. Of the sample's 1845 distances, the second search was over 0.05 eV lower at 5 (at worst by 0.08 eV, for Mg–La at 2.2 Å, or 4% of its energy of 2.11 eV), and the first at 4 (at worst by 0.12 eV, for Br–Zr at 2 Å, or 7.1% of its energy of -1.67 eV). At 24 test geometries of 12 pairs, a much finer grid, exact integrals on the same density, and dropping fewer nearly dependent functions each moved r²SCAN's repulsion by at most 0.004 eV, and at most 0.7%.", "lab_check": "This sort of pair hasn't been checked against measurements, which we have only for pairs of noble gases. Pairs of noble gases missed our check against 26 curves of 14 pairs, which were fitted to the scattering of fast beams between 1954 and 1974, and mostly come from one review (Leonas, Sov. Phys. Usp. 15, 266 (1973)). At the middles of those curves, from 0.4 to 78 eV, r²SCAN's closest approach is off by a mean 5.4% (the mark was 5%, the signed mean is +3.7% and the worst 13%), CCSD(T)'s by 5.4% and the ZBL formula's by 9.7%. In its changes between pairs, of a mean 0.61 Å, r²SCAN is off by 21% (the mark was a third), with the right sign in 219 of the 222 over 0.1 Å.", "free_atoms_in_r²SCAN": {"H": {"spin": 1, "highest_filled_level_eV": -8.03}, "Ar": {"spin": 0, "highest_filled_level_eV": -10.71}}, "energies_eV": [{"distance_Å": 0.05, "r²SCAN": 3726.9, "LDA": 3727.1, "PBE0": 3727.0, "ωB97M-V": 3727.2, "Hartree–Fock": 3727.6, "MP2": 3726.9, "CCSD(T)": 3726.9, "ZBL": 3727.4, "Kr–C": 3842.7, "Molière": 3659.5}, {"distance_Å": 0.07, "r²SCAN": 2390.8, "LDA": 2390.8, "PBE0": 2390.8, "ωB97M-V": 2391.1, "Hartree–Fock": 2391.5, "MP2": 2390.8, "CCSD(T)": 2390.8, "ZBL": 2376.5, "Kr–C": 2463.0, "Molière": 2342.2}, {"distance_Å": 0.1, "r²SCAN": 1433.3, "LDA": 1433.2, "PBE0": 1433.3, "ωB97M-V": 1433.5, "Hartree–Fock": 1433.9, "MP2": 1433.1, "CCSD(T)": 1433.1, "ZBL": 1422.2, "Kr–C": 1481.2, "Molière": 1411.3}, {"distance_Å": 0.125, "r²SCAN": 1014.0, "LDA": 1013.9, "PBE0": 1013.9, "ωB97M-V": 1014.1, "Hartree–Fock": 1014.5, "MP2": 1013.7, "CCSD(T)": 1013.7, "ZBL": 1008.1, "Kr–C": 1053.3, "Molière": 1005.6}, {"distance_Å": 0.15, "r²SCAN": 753.6, "LDA": 753.4, "PBE0": 753.6, "ωB97M-V": 753.6, "Hartree–Fock": 754.1, "MP2": 753.3, "CCSD(T)": 753.3, "ZBL": 749.3, "Kr–C": 785.5, "Molière": 751.2}, {"distance_Å": 0.2, "r²SCAN": 463.3, "LDA": 462.8, "PBE0": 463.1, "ωB97M-V": 463.2, "Hartree–Fock": 463.7, "MP2": 462.9, "CCSD(T)": 462.8, "ZBL": 453.6, "Kr–C": 480.0, "Molière": 460.1}, {"distance_Å": 0.25, "r²SCAN": 313.8, "LDA": 313.1, "PBE0": 313.6, "ωB97M-V": 313.7, "Hartree–Fock": 314.4, "MP2": 313.5, "CCSD(T)": 313.4, "ZBL": 297.1, "Kr–C": 318.5, "Molière": 306.4}, {"distance_Å": 0.3, "r²SCAN": 224.7, "LDA": 223.8, "PBE0": 224.5, "ωB97M-V": 224.6, "Hartree–Fock": 225.4, "MP2": 224.4, "CCSD(T)": 224.4, "ZBL": 204.8, "Kr–C": 223.1, "Molière": 216.1}, {"distance_Å": 0.35, "r²SCAN": 165.2, "LDA": 164.4, "PBE0": 165.1, "ωB97M-V": 165.2, "Hartree–Fock": 166.1, "MP2": 165.1, "CCSD(T)": 165.0, "ZBL": 146.6, "Kr–C": 162.3, "Molière": 159.0}, {"distance_Å": 0.4, "r²SCAN": 123.0, "LDA": 122.2, "PBE0": 122.9, "ωB97M-V": 123.0, "Hartree–Fock": 123.8, "MP2": 122.9, "CCSD(T)": 122.8, "ZBL": 107.9, "Kr–C": 121.5, "Molière": 120.9}, {"distance_Å": 0.45, "r²SCAN": 92.13, "LDA": 91.45, "PBE0": 92.1, "ωB97M-V": 92.12, "Hartree–Fock": 92.91, "MP2": 92.1, "CCSD(T)": 91.98, "ZBL": 81.29, "Kr–C": 92.97, "Molière": 94.27}, {"distance_Å": 0.5, "r²SCAN": 69.39, "LDA": 68.79, "PBE0": 69.36, "ωB97M-V": 69.35, "Hartree–Fock": 70.05, "MP2": 69.34, "CCSD(T)": 69.21, "ZBL": 62.4, "Kr–C": 72.38, "Molière": 75.02}, {"distance_Å": 0.6, "r²SCAN": 40.05, "LDA": 39.55, "PBE0": 40.02, "ωB97M-V": 40.0, "Hartree–Fock": 40.54, "MP2": 39.98, "CCSD(T)": 39.85, "ZBL": 38.5, "Kr–C": 45.72, "Molière": 49.72}, {"distance_Å": 0.7, "r²SCAN": 23.86, "LDA": 23.37, "PBE0": 23.8, "ωB97M-V": 23.8, "Hartree–Fock": 24.21, "MP2": 23.75, "CCSD(T)": 23.63, "ZBL": 24.92, "Kr–C": 30.14, "Molière": 34.42}, {"distance_Å": 0.8, "r²SCAN": 14.87, "LDA": 14.35, "PBE0": 14.78, "ωB97M-V": 14.82, "Hartree–Fock": 15.16, "MP2": 14.75, "CCSD(T)": 14.63, "ZBL": 16.74, "Kr–C": 20.54, "Molière": 24.53}, {"distance_Å": 0.9, "r²SCAN": 9.752, "LDA": 9.219, "PBE0": 9.706, "ωB97M-V": 9.781, "Hartree–Fock": 10.15, "MP2": 9.742, "CCSD(T)": 9.621, "ZBL": 11.57, "Kr–C": 14.38, "Molière": 17.86}, {"distance_Å": 1.0, "r²SCAN": 6.706, "LDA": 6.194, "PBE0": 6.722, "ωB97M-V": 6.814, "Hartree–Fock": 7.374, "MP2": 6.899, "CCSD(T)": 6.78, "ZBL": 8.186, "Kr–C": 10.29, "Molière": 13.2}, {"distance_Å": 1.1, "r²SCAN": 4.812, "LDA": 4.33, "PBE0": 4.86, "ωB97M-V": 4.957, "Hartree–Fock": 5.689, "MP2": 5.103, "CCSD(T)": 5.006, "ZBL": 5.901, "Kr–C": 7.502, "Molière": 9.869}, {"distance_Å": 1.2, "r²SCAN": 3.548, "LDA": 3.108, "PBE0": 3.611, "ωB97M-V": 3.715, "Hartree–Fock": 4.455, "MP2": 3.859, "CCSD(T)": 3.767, "ZBL": 4.321, "Kr–C": 5.555, "Molière": 7.448}, {"distance_Å": 1.3, "r²SCAN": 2.649, "LDA": 2.257, "PBE0": 2.721, "ωB97M-V": 2.831, "Hartree–Fock": 3.491, "MP2": 2.954, "CCSD(T)": 2.861, "ZBL": 3.206, "Kr–C": 4.169, "Molière": 5.663}, {"distance_Å": 1.4, "r²SCAN": 1.979, "LDA": 1.639, "PBE0": 2.063, "ωB97M-V": 2.174, "Hartree–Fock": 2.734, "MP2": 2.27, "CCSD(T)": 2.181, "ZBL": 2.407, "Kr–C": 3.163, "Molière": 4.333}, {"distance_Å": 1.5, "r²SCAN": 1.472, "LDA": 1.183, "PBE0": 1.566, "ωB97M-V": 1.676, "Hartree–Fock": 2.137, "MP2": 1.743, "CCSD(T)": 1.664, "ZBL": 1.826, "Kr–C": 2.423, "Molière": 3.333}, {"distance_Å": 1.6, "r²SCAN": 1.089, "LDA": 0.844, "PBE0": 1.189, "ωB97M-V": 1.294, "Hartree–Fock": 1.665, "MP2": 1.336, "CCSD(T)": 1.266, "ZBL": 1.398, "Kr–C": 1.871, "Molière": 2.575}, {"distance_Å": 1.8, "r²SCAN": 0.587, "LDA": 0.408, "PBE0": 0.683, "ωB97M-V": 0.773, "Hartree–Fock": 0.997, "MP2": 0.773, "CCSD(T)": 0.726, "ZBL": 0.84, "Kr–C": 1.138, "Molière": 1.555}, {"distance_Å": 2.0, "r²SCAN": 0.308, "LDA": 0.175, "PBE0": 0.389, "ωB97M-V": 0.464, "Hartree–Fock": 0.586, "MP2": 0.436, "CCSD(T)": 0.406, "ZBL": 0.52, "Kr–C": 0.706, "Molière": 0.951}, {"distance_Å": 2.2, "r²SCAN": 0.156, "LDA": 0.056, "PBE0": 0.217, "ωB97M-V": 0.281, "Hartree–Fock": 0.337, "MP2": 0.238, "CCSD(T)": 0.219, "ZBL": 0.33, "Kr–C": 0.445, "Molière": 0.587}, {"distance_Å": 2.4, "r²SCAN": 0.073, "LDA": -0.002, "PBE0": 0.118, "ωB97M-V": 0.171, "Hartree–Fock": 0.191, "MP2": 0.124, "CCSD(T)": 0.112, "ZBL": 0.215, "Kr–C": 0.283, "Molière": 0.366}, {"distance_Å": 2.6, "r²SCAN": 0.029, "LDA": -0.026, "PBE0": 0.063, "ωB97M-V": 0.105, "Hartree–Fock": 0.106, "MP2": 0.06, "CCSD(T)": 0.053, "ZBL": 0.143, "Kr–C": 0.182, "Molière": 0.229}], "closest_approach": {"about": "The turning point of a head-on collision with that energy in the centre-of-mass frame, by interpolating each method's energies.", "values": [{"energy_eV": 1, "distance_Å": {"r²SCAN": 1.628, "LDA": 1.55, "PBE0": 1.663, "ωB97M-V": 1.699, "Hartree–Fock": 1.799, "MP2": 1.707, "CCSD(T)": 1.685, "ZBL": 1.73, "Kr–C": 1.853, "Molière": 1.979}, "formulas'_errors_in_%_of_r²SCAN's_distance": {"ZBL": 6.3, "Kr–C": 13.8, "Molière": 21.6}, "of_the_methods_but_Hartree–Fock": {"spread_in_%_of_r²SCAN's_distance": 9.6, "against_ZBL": "all stop the atoms closer together"}}, {"energy_eV": 3, "distance_Å": {"r²SCAN": 1.257, "LDA": 1.211, "PBE0": 1.265, "ωB97M-V": 1.278, "Hartree–Fock": 1.362, "MP2": 1.294, "CCSD(T)": 1.283, "ZBL": 1.323, "Kr–C": 1.42, "Molière": 1.541}, "formulas'_errors_in_%_of_r²SCAN's_distance": {"ZBL": 5.2, "Kr–C": 12.9, "Molière": 22.5}, "of_the_methods_but_Hartree–Fock": {"spread_in_%_of_r²SCAN's_distance": 6.6, "against_ZBL": "all stop the atoms closer together"}}, {"energy_eV": 10, "distance_Å": {"r²SCAN": 0.894, "LDA": 0.881, "PBE0": 0.892, "ωB97M-V": 0.894, "Hartree–Fock": 0.904, "MP2": 0.893, "CCSD(T)": 0.89, "ZBL": 0.941, "Kr–C": 1.009, "Molière": 1.095}, "formulas'_errors_in_%_of_r²SCAN's_distance": {"ZBL": 5.3, "Kr–C": 12.9, "Molière": 22.6}, "of_the_methods_but_Hartree–Fock": {"spread_in_%_of_r²SCAN's_distance": 1.5, "against_ZBL": "all stop the atoms closer together"}}, {"energy_eV": 30, "distance_Å": {"r²SCAN": 0.655, "LDA": 0.652, "PBE0": 0.655, "ωB97M-V": 0.654, "Hartree–Fock": 0.657, "MP2": 0.654, "CCSD(T)": 0.653, "ZBL": 0.656, "Kr–C": 0.701, "Molière": 0.74}, "formulas'_errors_in_%_of_r²SCAN's_distance": {"ZBL": 0.2, "Kr–C": 7.1, "Molière": 13.0}, "of_the_methods_but_Hartree–Fock": {"spread_in_%_of_r²SCAN's_distance": 0.5, "against_ZBL": "all stop the atoms closer together"}}, {"energy_eV": 100, "distance_Å": {"r²SCAN": 0.4357, "LDA": 0.4345, "PBE0": 0.4356, "ωB97M-V": 0.4357, "Hartree–Fock": 0.4371, "MP2": 0.4356, "CCSD(T)": 0.4354, "ZBL": 0.4131, "Kr–C": 0.436, "Molière": 0.4377}, "formulas'_errors_in_%_of_r²SCAN's_distance": {"ZBL": -5.2, "Kr–C": 0.1, "Molière": 0.5}, "of_the_methods_but_Hartree–Fock": {"spread_in_%_of_r²SCAN's_distance": 0.3, "against_ZBL": "all stop the atoms farther apart"}}, {"energy_eV": 300, "distance_Å": {"r²SCAN": 0.2564, "LDA": 0.256, "PBE0": 0.2563, "ωB97M-V": 0.2563, "Hartree–Fock": 0.2567, "MP2": 0.2562, "CCSD(T)": 0.2562, "ZBL": 0.2488, "Kr–C": 0.258, "Molière": 0.2528}, "formulas'_errors_in_%_of_r²SCAN's_distance": {"ZBL": -3.0, "Kr–C": 0.6, "Molière": -1.4}, "of_the_methods_but_Hartree–Fock": {"spread_in_%_of_r²SCAN's_distance": 0.1, "against_ZBL": "all stop the atoms farther apart"}}, {"energy_eV": 1000, "distance_Å": {"r²SCAN": 0.1261, "LDA": 0.1261, "PBE0": 0.1261, "ωB97M-V": 0.1261, "Hartree–Fock": 0.1261, "MP2": 0.1261, "CCSD(T)": 0.1261, "ZBL": 0.1256, "Kr–C": 0.1292, "Molière": 0.1254}, "formulas'_errors_in_%_of_r²SCAN's_distance": {"ZBL": -0.4, "Kr–C": 2.4, "Molière": -0.5}, "of_the_methods_but_Hartree–Fock": {"spread_in_%_of_r²SCAN's_distance": 0.0, "against_ZBL": "all stop the atoms farther apart"}}, {"energy_eV": 3000, "distance_Å": {"r²SCAN": 0.0591, "LDA": 0.0591, "PBE0": 0.0591, "ωB97M-V": 0.0591, "Hartree–Fock": 0.0592, "MP2": 0.0591, "CCSD(T)": 0.0591, "ZBL": 0.059, "Kr–C": 0.0605, "Molière": 0.0582}, "formulas'_errors_in_%_of_r²SCAN's_distance": {"ZBL": -0.3, "Kr–C": 2.2, "Molière": -1.5}, "of_the_methods_but_Hartree–Fock": {"spread_in_%_of_r²SCAN's_distance": 0.0, "against_ZBL": "all stop the atoms farther apart"}}]}, "momentum_transfer_cross_section": {"about": "The classical scattering integral of 1 − cos θ over the impact area, at that energy in the centre-of-mass frame, by our own quadrature. A calculated curve counts only where it's positive, so the pair's attraction is left out. The nuclear stopping is the energy that the moving atom loses to one at rest, integrated over the impact area, and so is that area times half its loss in a head-on collision. It's for the elements' mean masses, and leaves out electronic stopping.", "values": [{"energy_eV": 100, "area_Å²": {"r²SCAN": 0.796, "LDA": 0.792, "PBE0": 0.795, "ωB97M-V": 0.795, "Hartree–Fock": 0.799, "MP2": 0.794, "CCSD(T)": 0.793, "ZBL": 0.747, "Kr–C": 0.844, "Molière": 0.892}, "formulas'_errors_in_%_of_r²SCAN's_area": {"ZBL": -6.1, "Kr–C": 6.0, "Molière": 12.1}, "nuclear_stopping": {"H on Ar": {"energy_in_the_laboratory_eV": 103, "eV_Å²": {"r²SCAN": 3.92, "ZBL": 3.68}}, "Ar on H": {"energy_in_the_laboratory_eV": 4063, "eV_Å²": {"r²SCAN": 155.0, "ZBL": 146.0}}}}, {"energy_eV": 300, "area_Å²": {"r²SCAN": 0.326, "LDA": 0.325, "PBE0": 0.326, "ωB97M-V": 0.326, "Hartree–Fock": 0.327, "MP2": 0.326, "CCSD(T)": 0.326, "ZBL": 0.296, "Kr–C": 0.325, "Molière": 0.32}, "formulas'_errors_in_%_of_r²SCAN's_area": {"ZBL": -9.2, "Kr–C": -0.4, "Molière": -1.8}, "nuclear_stopping": {"H on Ar": {"energy_in_the_laboratory_eV": 308, "eV_Å²": {"r²SCAN": 4.82, "ZBL": 4.37}}, "Ar on H": {"energy_in_the_laboratory_eV": 12189, "eV_Å²": {"r²SCAN": 191.0, "ZBL": 173.0}}}}, {"energy_eV": 1000, "area_Å²": {"r²SCAN": 0.0904, "LDA": 0.0903, "PBE0": 0.0904, "ωB97M-V": 0.0904, "Hartree–Fock": 0.0905, "MP2": 0.0903, "CCSD(T)": 0.0903, "ZBL": 0.0874, "Kr–C": 0.0933, "Molière": 0.0891}, "formulas'_errors_in_%_of_r²SCAN's_area": {"ZBL": -3.3, "Kr–C": 3.2, "Molière": -1.4}, "nuclear_stopping": {"H on Ar": {"energy_in_the_laboratory_eV": 1025, "eV_Å²": {"r²SCAN": 4.45, "ZBL": 4.3}}, "Ar on H": {"energy_in_the_laboratory_eV": 40631, "eV_Å²": {"r²SCAN": 176.0, "ZBL": 170.0}}}}, {"energy_eV": 3000, "area_Å²": {"r²SCAN": 0.0234, "LDA": 0.0234, "PBE0": 0.0234, "ωB97M-V": 0.0234, "Hartree–Fock": 0.0234, "MP2": 0.0234, "CCSD(T)": 0.0234, "ZBL": 0.023, "Kr–C": 0.0243, "Molière": 0.0228}, "formulas'_errors_in_%_of_r²SCAN's_area": {"ZBL": -1.6, "Kr–C": 4.1, "Molière": -2.3}, "nuclear_stopping": {"H on Ar": {"energy_in_the_laboratory_eV": 3076, "eV_Å²": {"r²SCAN": 3.45, "ZBL": 3.4}}, "Ar on H": {"energy_in_the_laboratory_eV": 121893, "eV_Å²": {"r²SCAN": 137.0, "ZBL": 135.0}}}}]}, "electronic_states": {"about": "In r²SCAN. The screening is the energy as a share of the bare nuclei's repulsion. The spin is the excess of electrons with one spin over those with the other, or 2S. Where S² is well over S(S + 1), the determinant mixes several spin states, and its spin needn't be the true ground state's. Other methods' spins are given where their lowest configuration's differs. A dipole is positive if the second atom's end is. The next configuration's energy is over the lowest's, and is given only where one that was run lies within 1 eV. It has to differ in its numbers of σ, π, δ or φ electrons, or of doubly filled orbitals.", "values": [{"distance_Å": 0.05, "screening": 0.719, "electrons": "11 σ, 8 π", "spin": 1, "S²": 0.75, "highest_filled_level_eV": -2.54, "dipole_D": 0.56, "starts_tried": 5}, {"distance_Å": 0.07, "screening": 0.646, "electrons": "11 σ, 8 π", "spin": 1, "S²": 0.75, "highest_filled_level_eV": -2.54, "dipole_D": 0.93, "starts_tried": 6}, {"distance_Å": 0.1, "screening": 0.553, "electrons": "11 σ, 8 π", "spin": 1, "S²": 0.75, "highest_filled_level_eV": -2.54, "dipole_D": 1.28, "starts_tried": 6}, {"distance_Å": 0.125, "screening": 0.489, "electrons": "11 σ, 8 π", "spin": 1, "S²": 0.75, "highest_filled_level_eV": -2.54, "dipole_D": 1.36, "starts_tried": 6}, {"distance_Å": 0.15, "screening": 0.436, "electrons": "11 σ, 8 π", "spin": 1, "S²": 0.75, "highest_filled_level_eV": -2.54, "dipole_D": 1.33, "starts_tried": 6}, {"distance_Å": 0.2, "screening": 0.357, "electrons": "11 σ, 8 π", "spin": 1, "S²": 0.75, "highest_filled_level_eV": -2.54, "dipole_D": 1.23, "starts_tried": 6}, {"distance_Å": 0.25, "screening": 0.303, "electrons": "11 σ, 8 π", "spin": 1, "S²": 0.75, "highest_filled_level_eV": -2.53, "dipole_D": 1.39, "starts_tried": 6}, {"distance_Å": 0.3, "screening": 0.26, "electrons": "11 σ, 8 π", "spin": 1, "S²": 0.75, "highest_filled_level_eV": -2.48, "dipole_D": 2.0, "starts_tried": 6}, {"distance_Å": 0.35, "screening": 0.223, "electrons": "11 σ, 8 π", "spin": 1, "S²": 0.75, "highest_filled_level_eV": -2.45, "dipole_D": 2.53, "starts_tried": 6}, {"distance_Å": 0.4, "screening": 0.19, "electrons": "11 σ, 8 π", "spin": 1, "S²": 0.75, "highest_filled_level_eV": -2.45, "dipole_D": 2.76, "starts_tried": 6}, {"distance_Å": 0.45, "screening": 0.16, "electrons": "11 σ, 8 π", "spin": 1, "S²": 0.75, "highest_filled_level_eV": -2.46, "dipole_D": 2.86, "starts_tried": 6}, {"distance_Å": 0.5, "screening": 0.134, "electrons": "11 σ, 8 π", "spin": 1, "S²": 0.75, "highest_filled_level_eV": -2.46, "dipole_D": 2.9, "starts_tried": 6}, {"distance_Å": 0.6, "screening": 0.0927, "electrons": "11 σ, 8 π", "spin": 1, "S²": 0.75, "highest_filled_level_eV": -2.46, "dipole_D": 2.89, "starts_tried": 6}, {"distance_Å": 0.7, "screening": 0.0644, "electrons": "11 σ, 8 π", "spin": 1, "S²": 0.75, "highest_filled_level_eV": -2.47, "dipole_D": 2.77, "starts_tried": 6}, {"distance_Å": 0.8, "screening": 0.0459, "electrons": "11 σ, 8 π", "spin": 1, "S²": 0.75, "highest_filled_level_eV": -2.51, "dipole_D": 2.55, "starts_tried": 6}, {"distance_Å": 0.9, "screening": 0.0339, "electrons": "11 σ, 8 π", "spin": 1, "S²": 0.75, "highest_filled_level_eV": -2.44, "dipole_D": 1.87, "starts_tried": 6}, {"distance_Å": 1.0, "screening": 0.0259, "electrons": "11 σ, 8 π", "spin": 1, "S²": 0.75, "highest_filled_level_eV": -2.38, "dipole_D": 1.95, "starts_tried": 6}, {"distance_Å": 1.1, "screening": 0.0204, "electrons": "11 σ, 8 π", "spin": 1, "S²": 0.75, "highest_filled_level_eV": -2.48, "dipole_D": 2.07, "starts_tried": 6}, {"distance_Å": 1.2, "screening": 0.0164, "electrons": "11 σ, 8 π", "spin": 1, "S²": 0.75, "highest_filled_level_eV": -2.76, "dipole_D": 2.02, "starts_tried": 6}, {"distance_Å": 1.3, "screening": 0.0133, "electrons": "11 σ, 8 π", "spin": 1, "S²": 0.75, "highest_filled_level_eV": -3.21, "dipole_D": 1.85, "starts_tried": 6}, {"distance_Å": 1.4, "screening": 0.0107, "electrons": "11 σ, 8 π", "spin": 1, "S²": 0.75, "highest_filled_level_eV": -3.77, "dipole_D": 1.64, "starts_tried": 5}, {"distance_Å": 1.5, "screening": 0.00852, "electrons": "11 σ, 8 π", "spin": 1, "S²": 0.75, "highest_filled_level_eV": -4.35, "dipole_D": 1.43, "starts_tried": 5}, {"distance_Å": 1.6, "screening": 0.00672, "electrons": "11 σ, 8 π", "spin": 1, "S²": 0.75, "highest_filled_level_eV": -4.91, "dipole_D": 1.24, "starts_tried": 5}, {"distance_Å": 1.8, "screening": 0.00407, "electrons": "11 σ, 8 π", "spin": 1, "S²": 0.75, "highest_filled_level_eV": -5.87, "dipole_D": 0.91, "starts_tried": 5}, {"distance_Å": 2.0, "screening": 0.00238, "electrons": "11 σ, 8 π", "spin": 1, "S²": 0.75, "highest_filled_level_eV": -6.61, "dipole_D": 0.63, "starts_tried": 5}, {"distance_Å": 2.2, "screening": 0.00132, "electrons": "11 σ, 8 π", "spin": 1, "S²": 0.75, "highest_filled_level_eV": -7.15, "dipole_D": 0.42, "starts_tried": 5}, {"distance_Å": 2.4, "screening": 0.000674, "electrons": "11 σ, 8 π", "spin": 1, "S²": 0.75, "highest_filled_level_eV": -7.51, "dipole_D": 0.26, "starts_tried": 5}, {"distance_Å": 2.6, "screening": 0.000294, "electrons": "11 σ, 8 π", "spin": 1, "S²": 0.75, "highest_filled_level_eV": -7.74, "dipole_D": 0.16, "starts_tried": 5}]}, "convergence_with_the_basis": [{"distance_Å": 0.05, "r²SCAN_eV": {"double_zeta": 3728.1, "triple_zeta": 3726.9, "quadruple_zeta": 3726.8}, "triple_over_quadruple_in_%": 0.0}, {"distance_Å": 0.25, "r²SCAN_eV": {"double_zeta": 314.1, "triple_zeta": 313.8, "quadruple_zeta": 313.7}, "triple_over_quadruple_in_%": 0.0}, {"distance_Å": 0.7, "r²SCAN_eV": {"double_zeta": 24.17, "triple_zeta": 23.86, "quadruple_zeta": 23.81}, "triple_over_quadruple_in_%": 0.2}, {"distance_Å": 1.3, "r²SCAN_eV": {"double_zeta": 2.709, "triple_zeta": 2.649, "quadruple_zeta": 2.641}, "triple_over_quadruple_in_%": 0.3}], "against_VASP": {"about": "How close VASP's PAW files can come. These are other runs than those above: r²SCAN without spin and with Fermi smearing of 0.3 eV, for the pair and its atoms, so that both codes treat spin and occupations alike. The values are free energies. VASP had its PBE-made files, a cubic box of 11 Å and the stated cutoff. Its error is against PySCF with all electrons, and includes those of its frozen cores, its overlapping spheres, its cutoff and its box, and that of PySCF's basis. The box's reached 3.5% in tests with Cs, at 3 eV. VASP's error is given as a percentage only where the all-electron repulsion is over 3 eV. A null is a run that didn't converge or finish, as VASP's may not where its spheres overlap far.", "values": [{"distance_Å": 0.3, "all_electrons_eV": 223.7, "VASP_eV": {"H and Ar at 400 eV": 199.8, "H_h_GW and Ar_GW at 900 eV": 208.1}, "error_in_%": {"H and Ar at 400 eV": -10.7, "H_h_GW and Ar_GW at 900 eV": -7.0}}, {"distance_Å": 0.35, "all_electrons_eV": 164.2, "VASP_eV": {"H and Ar at 400 eV": 148.0, "H_h_GW and Ar_GW at 900 eV": 155.3}, "error_in_%": {"H and Ar at 400 eV": -9.9, "H_h_GW and Ar_GW at 900 eV": -5.5}}, {"distance_Å": 0.4, "all_electrons_eV": 122.0, "VASP_eV": {"H and Ar at 400 eV": 110.7, "H_h_GW and Ar_GW at 900 eV": 116.8}, "error_in_%": {"H and Ar at 400 eV": -9.2, "H_h_GW and Ar_GW at 900 eV": -4.3}}, {"distance_Å": 0.45, "all_electrons_eV": 91.17, "VASP_eV": {"H and Ar at 400 eV": 83.48, "H_h_GW and Ar_GW at 900 eV": 88.26}, "error_in_%": {"H and Ar at 400 eV": -8.4, "H_h_GW and Ar_GW at 900 eV": -3.2}}, {"distance_Å": 0.5, "all_electrons_eV": 68.43, "VASP_eV": {"H and Ar at 400 eV": 63.32, "H_h_GW and Ar_GW at 900 eV": 66.88}, "error_in_%": {"H and Ar at 400 eV": -7.5, "H_h_GW and Ar_GW at 900 eV": -2.3}}, {"distance_Å": 0.6, "all_electrons_eV": 39.08, "VASP_eV": {"H and Ar at 400 eV": 37.04, "H_h_GW and Ar_GW at 900 eV": 38.69}, "error_in_%": {"H and Ar at 400 eV": -5.2, "H_h_GW and Ar_GW at 900 eV": -1.0}}, {"distance_Å": 0.7, "all_electrons_eV": 22.87, "VASP_eV": {"H and Ar at 400 eV": 22.15, "H_h_GW and Ar_GW at 900 eV": 22.73}, "error_in_%": {"H and Ar at 400 eV": -3.2, "H_h_GW and Ar_GW at 900 eV": -0.6}}, {"distance_Å": 0.8, "all_electrons_eV": 13.86, "VASP_eV": {"H and Ar at 400 eV": 13.59, "H_h_GW and Ar_GW at 900 eV": 13.75}, "error_in_%": {"H and Ar at 400 eV": -1.9, "H_h_GW and Ar_GW at 900 eV": -0.8}}, {"distance_Å": 0.9, "all_electrons_eV": 8.786, "VASP_eV": {"H and Ar at 400 eV": 8.665, "H_h_GW and Ar_GW at 900 eV": 8.689}, "error_in_%": {"H and Ar at 400 eV": -1.4, "H_h_GW and Ar_GW at 900 eV": -1.1}}, {"distance_Å": 1.0, "all_electrons_eV": 5.826, "VASP_eV": {"H and Ar at 400 eV": 5.774, "H_h_GW and Ar_GW at 900 eV": 5.759}, "error_in_%": {"H and Ar at 400 eV": -0.9, "H_h_GW and Ar_GW at 900 eV": -1.1}}, {"distance_Å": 1.1, "all_electrons_eV": 4.013, "VASP_eV": {"H and Ar at 400 eV": 4.002, "H_h_GW and Ar_GW at 900 eV": 3.976}, "error_in_%": {"H and Ar at 400 eV": -0.3, "H_h_GW and Ar_GW at 900 eV": -0.9}}, {"distance_Å": 1.2, "all_electrons_eV": 2.834, "VASP_eV": {"H and Ar at 400 eV": 2.839, "H_h_GW and Ar_GW at 900 eV": 2.815}}, {"distance_Å": 1.3, "all_electrons_eV": 2.023, "VASP_eV": {"H and Ar at 400 eV": 2.029, "H_h_GW and Ar_GW at 900 eV": 2.012}}]}, "run_times": ["a free atom's levels in PySCF, in r²SCAN and then Hartree–Fock, to choose its frozen core, 2 runs (1 atoms): 2 to 3 s each on 16 vCPUs (AMD EPYC).", "all-electron runs of a free atom in PySCF: a search of its configurations in r²SCAN, and then LDA, PBE0, ωB97M-V, Hartree–Fock, MP2 and CCSD(T), 2 runs (1 atoms): 9 to 14 s each on 16 vCPUs (AMD EPYC).", "all-electron runs of the pair at each distance in PySCF: a search of its configurations in r²SCAN, and then LDA, PBE0, ωB97M-V, Hartree–Fock, MP2 and CCSD(T) (2 atoms): 133 s on 16 vCPUs (AMD EPYC).", "a search of the pair's configurations, in all-electron Hartree–Fock in PySCF (2 atoms): 16 s on 16 vCPUs (AMD EPYC).", "all-electron r²SCAN single points without spin in PySCF, of the pair and its atoms (2 atoms): 15 s on 16 vCPUs (AMD EPYC)."]}